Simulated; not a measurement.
{"formula": "Mg3As2", "space_group": "Ia-3", "property": "dielectric response", "method": {"name": "r²SCAN perturbation theory, at 0 K", "program": "dft", "known_error": "In our tests against measurements, in r²SCAN, electronic permittivities of main-group and closed-shell compounds were typically 4% too high (65 crystals), and static ones under 20 were 4% off (85, mostly measured at room temperature)."}, "notes": ["The indices and the reflectance, at normal incidence, hold well below the gap and above the vibrations, and the polarisability is by Clausius and Mossotti's relation.", "Tensors have x along a and y in the plane of a and b, and a Born tensor is that of the atom at its site's listed position, with a row for each direction of the field. An element's sites are numbered in the structure's order.", "The listed frequencies are harmonic, at Γ and transverse, with each degenerate set given once. Stability away from Γ wasn't calculated.", "The remaining notes are on the crystal's structure and ground state.", "The gap in r²SCAN is typically 20 to 30% too narrow, by our tests."], "caution": "Some of these results are doubtful; see the notes after them.", "structure": {"cell": {"a": 12.362}, "sites": [["Mg", "48e", 0.105, 0.1357, 0.6295], ["As", "8a", 0, 0, 0], ["As", "24d", 0.2722, 0, 0.25]], "relaxed_in": "r²SCAN", "starting_structure": "a calculated one from the Materials Project"}, "values": {"static_permittivity": 11.7, "electronic_permittivity": 7.08, "ionic_permittivity": 4.57, "refractive_index": 2.66, "principal_refractive_indices": [2.662, 2.662, 2.662], "birefringence": 0.0, "reflectance_below_the_gap": 0.206, "electronic_polarisability_Å3_per_formula_unit": 18.9, "static_permittivity_tensor": [[11.7, 0, 0], [0, 11.7, 0], [0, 0, 11.7]], "electronic_permittivity_tensor": [[7.08, 0, 0], [0, 7.08, 0], [0, 0, 7.08]], "born_charges_e": [{"site": "Mg", "mean": 1.86, "tensor": [[1.72, 0.06, -0.16], [-0.18, 1.73, 0.24], [-0.15, 0.23, 2.12]]}, {"site": "As1", "mean": -2.85, "tensor": [[-2.85, 0.48, 0.26], [0.26, -2.85, 0.48], [0.48, 0.26, -2.85]]}, {"site": "As2", "mean": -2.76, "tensor": [[-2.65, 0, 0], [0, -2.72, -0.29], [0, -0.44, -2.92]]}], "infrared_active_frequencies_cm-1": [71, 93, 112, 120, 123, 153, 182, 192, 209, 215, 236, 241, 255, 286, 290, 314], "permittivity_that_each_adds": [0.02, 0.09, 0.12, 0.0, 0.09, 0.03, 0.04, 0.01, 0.01, 0.7, 0.03, 0.04, 3.07, 0.25, 0.01, 0.07], "other_optical_frequencies_cm-1": [68, 83, 88, 90, 116, 117, 120, 136, 144, 158, 161, 185, 188, 190, 191, 203, 203, 221, 227, 238, 244, 258, 262, 267, 271, 277, 285, 300, 326, 331, 332, 335], "highest_polar_longitudinal_frequency_cm-1": 327}, "ground_state": {"method": "r²SCAN", "program": "dft", "energy_above_hull_meV_per_atom": 0, "magnetic_order": "none"}, "notes_on_the_results": {"notes": ["The k-mesh may be coarse for the vibrations. It wasn't refined further, since a small error in their forces would change the static permittivity by under 4%.", "Of the 4.57 that the ions add to the mean permittivity, 3.07 comes from the vibration at 255 cm⁻¹ (kinetic energy 68% Mg and 32% As) and 0.70 from that at 215 cm⁻¹ (70% Mg and 30% As). The lowest vibration that adds 0.1 or more is at 112 cm⁻¹ (64% As and 36% Mg), and adds 0.12. The polar vibrations' mean frequency, weighted by what each adds and taken over inverse squares, is 218 cm⁻¹. That leaves out those under 93 cm⁻¹, which together add only 0.02.", "The lowest optical vibration's kinetic energy is 80% As and 20% Mg, and the highest one's 100% Mg.", "The structure's symmetry forbids piezoelectricity."]}, "run_times": {"this_property": ["r²SCAN DFPT Γ-point phonons, permittivity and Born charges with their ground state (40 atoms, 3×3×3 k-mesh, further k-points of its own for the field's response): 2.6 min on 16 vCPUs (AMD EPYC)."]}}